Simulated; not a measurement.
{"formula": "BaAuF", "space_group": "Cmcm", "property": "orbital make-up of the electronic states", "method": {"name": "r²SCAN+rVV10, with Löwdin's projections of the states", "program": "our DFT code", "known_error": "In our tests on 61 crystals, our DFT code and VASP agreed within 0.05 eV on a centre and 1 point on a share nine times in ten, but another choice of orbitals often changes a share by 10 to 60% of itself, and typically moves a centre by 0.1 eV, or by 0.3 for an early metal's d and 0.7 for a metal's p."}, "notes": ["Our DFT code projects the states on free atoms' orbitals, made orthogonal by Löwdin's method, and our own script averages over energy, so counts and shares are approximate.", "A shell's centre is the mean energy of the middle 80% of its filled states, over all its element's atoms, and its marks are the means around their 10% and 90% points. Its count includes its share of the bonds, so a formally empty shell has one too.", "What a shell has below the lowest energy that is counted, as in the 2s bands of N, O and F, is left out, so its count can be short.", "Energies are from the Fermi level, and states are counted down to −12 eV, or −17 for Ba 5p. A shell may have gaps between its marks, so its centre is a mean and needn't be a level. Weight in a distant band can pull a mark far out, and the centre too.", "Densities of states are of both spins, and are converged to about 5%, except beside narrow peaks and in dips. Those at the Fermi level are averaged over about 0.1 eV, so beside a steep edge they take in its tail.", "The empty d shell of Ba is projected on for the shares, and not for the counts.", "The d shell of Ba is wide enough to take in part of the neighbours' states, so its weight at the Fermi level can be too high.", "These states are calculated without spin–orbit coupling, which would split Au 5d and Ba 5p.", "The remaining notes are on the crystal's structure and ground state.", "The ground state's two gaps alone don't show whether spin–orbit coupling has inverted the bands."], "caution": "Some of these results are doubtful; see the notes after them.", "structure": {"cell": {"a": 4.235, "b": 14.663, "c": 4.616}, "sites": [["Ba", "4c", 0, 0.1517, 0.25], ["Au", "4c", 0, 0.4487, 0.25], ["F", "4c", 0, 0.7545, 0.25]], "relaxed_in": "r²SCAN+rVV10", "starting_structure": "a calculated one from the Alexandria database"}, "values": {"filled_shells": {"Ba 5p": {"electrons_per_atom": 6.0, "centre_eV": -13.34, "lower_mark_eV": -13.6, "upper_mark_eV": -12.5}, "Au 5d": {"electrons_per_atom": 9.9, "centre_eV": -3.88, "lower_mark_eV": -5.0, "upper_mark_eV": -2.9}, "F 2p": {"electrons_per_atom": 5.7, "centre_eV": -5.86, "lower_mark_eV": -6.1, "upper_mark_eV": -5.4}}, "states_at_the_fermi_level_per_eV_per_atom": 0.063, "mean_states_per_eV_per_atom_in_ranges_from_the_fermi_level": {"−1.5 to 0 eV": 0.17, "−0.3 to 0 eV": 0.066, "0 to 0.3 eV": 0.076, "0 to 1.5 eV": 0.21}, "shares_at_the_fermi_level_percent": {"Ba 5d": 25, "F 2p": 2, "Au 5d": 2, "the rest": 71}, "states_at_the_fermi_level_per_eV_per_atom_of_its_element": {"Ba 5d": 0.048, "Au 5d": 0.003, "F 2p": 0.004}}, "ground_state": {"method": "r²SCAN+rVV10", "program": "our DFT code", "energy_above_hull_meV_per_atom": 87, "magnetic_order": "none"}, "notes_on_the_results": {"notes": ["Within 1.5 eV of the Fermi level the density of states, per eV and atom and averaged over about 0.1 eV, is highest (0.58) at +1.40 eV. Within 1.5 eV of the Fermi level it is lowest (0.051) at −0.05 eV.", "The rest of the states lies in shells that aren't named, such as most elements' outer s, or in no orbital, as between the atoms. At the Fermi level it is so large that the named shells are a poor description. Most metals' empty p shells aren't projected on, so their neighbours' counts and shares take in part of that weight.", "The remaining notes are on the crystal's structure and ground state.", "The ground state's bands, in r²SCAN+rVV10, touch or overlap only slightly, and that functional can close a real gap."]}, "run_times": {"this_property": ["Our DFT code, r²SCAN+rVV10 single point with density of states, 2 runs (6 atoms, 7×7×7 k-mesh, 3,584-point k-mesh for the density of states): 21 to 22 s each on 16 vCPUs (AMD EPYC).", "Of these, the runs added for the analysis of the shells (methods run: r²SCAN+rVV10) used 5.6 vCPU-minutes.", "Of these, the runs added for the analysis of the Fermi level (methods run: r²SCAN+rVV10) used 5.9 vCPU-minutes.", "A calculation may also rest on runs that weren't added for it."]}}